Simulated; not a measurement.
{"formula": "La2Se2S", "space_group": "Cmc2_1", "property": "surface energy and band edges", "of": {"face": "(0 2 1)", "terminations": ["La, with S at 0.08 Å beneath it as cut", "Se, with La at 0.72 Å beneath it as cut"]}, "method": {"name": "r²SCAN+rVV10 on a slab", "program": "dft"}, "notes": ["The cut breaks 8.1 La–Se (2.98 to 3.25 Å) and 6.1 La–S (2.80 to 3.04 Å) bonds per nm², for the two new faces together.", "The slab's two sides differ, so its energy and stress are their means, and any pair of numbers is in the order of the terminations.", "The slab is bare and stoichiometric. A learned potential (PET-OMat) chose its cut.", "The remaining notes are on the crystal's structure and ground state.", "The gap in r²SCAN+rVV10 is typically 20 to 30% too narrow, by our tests."], "caution": "Some of these results are doubtful; see the notes after them.", "values": {"mean_surface_energy_J_per_m2": null, "ionisation_energy_eV": null, "electron_affinity_eV": null}, "structure": {"cell": {"a": 4.279, "b": 17.675, "c": 7.38}, "sites": [["La", "4a", 0, 0.0532, 0], ["La", "4a", 0, 0.3154, 0.029], ["Se", "4a", 0, 0.3082, 0.4695], ["Se", "4a", 0, 0.4671, 0.2047], ["S", "4a", 0, 0.1095, 0.3643]], "relaxed_in": "r²SCAN+rVV10", "starting_structure": "a calculated one from the Alexandria database", "slab": {"atoms": 40, "thickness_A": 22.7, "surface_cell": {"a": 4.28, "b": 11.71, "gamma": 100.5}}}, "ground_state": {"method": "r²SCAN+rVV10", "program": "dft", "energy_above_hull_meV_per_atom": 80, "magnetic_order": "none"}, "notes_on_the_results": {"notes": ["As cut, the slab has an electric field inside, from a polar cut or from charge that passes between its sides, and it wasn't relaxed. Another termination of this face needn't have one. Such a field tilts a slab's levels, and makes its energy depend on its thickness. So its figures are unreliable, and none is given as a value."], "on_the_method": {"known_error": "None applies, since it gives no value."}}, "run_times": {"this_property": ["The learned potential PET-OMat, first guess at the structure, which DFT may not use (10 atoms): 8 s on 4 vCPUs (AMD EPYC).", "The learned potential PET-OMat, screening and relaxations of candidate slabs, 4 runs (at most 128 atoms): from 30 s (1 face) to 5.4 min (13 faces) on 16 vCPUs, summing to 9.6 min.", "r²SCAN+rVV10 single point, 7 runs (cell with vacuum): from 16 s (30 atoms, 15 k-points) to 87 s (80 atoms, 6 k-points) on 16 vCPUs (Intel Xeon), summing to 7.0 min.", "r²SCAN+rVV10 single point, 8 runs: from 15 s (10 atoms, 45 k-points) to 80 s (50 atoms, 2 k-points, cell with vacuum) on 4 vCPUs (Intel Xeon), summing to 4.3 min.", "r²SCAN+rVV10 relaxation in a fixed cell, 5 runs (cell with vacuum): from 19 s (20 atoms, 12 k-points, 5 steps) to 1.8 min (60 atoms, 4 k-points, 7 steps) on 16 vCPUs (Intel Xeon), summing to 6.0 min.", "r²SCAN+rVV10 single point with band energies, 2 runs (cell with vacuum): 2.6 min (30 atoms, 15 k-points, bands at 26 k-points) and 9.9 min (80 atoms, 6 k-points, bands at 14 k-points) on 16 vCPUs (Intel Xeon).", "r²SCAN+rVV10 single point with band energies, 2 runs (10 atoms, bands at 1 k-point): 10 s (36 k-points) and 17 s (80 k-points) on 4 vCPUs (Intel Xeon).", "HSE06 single point (10 atoms, 80 k-points): 30 s on 16 vCPUs (AMD EPYC).", "HSE06 single point, 2 runs (cell with vacuum): 63 s (20 atoms, 6 k-points) and 88 s (50 atoms, 2 k-points) on 16 vCPUs (Intel Xeon).", "Together these used 11 vCPU-hours.", "These runs were for 5 cuts of its faces together."]}}